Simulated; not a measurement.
{"material": "amorphous Ta₀.₆Ge₀.₄O₂.₃ on GaN", "family": "amorphous insulators on GaN and silicon carbide", "design": {"channel": "GaN", "host": "Ta", "guest": "Ge", "share": 0.4, "nitrogen": 0}, "what": "one cell of amorphous Ta₀.₆Ge₀.₄O₂.₃", "formula": "Ta18Ge12O69", "method": "Quenched from the melt with the learned potential PET-MAD, which also gave the vibrations, and relaxed with its cell in r²SCAN (our DFT code). The gap with vibrations is from one snapshot, so its difference from the gap at rest is noisy. A gap is at Γ. It passes over one filled level for every 20 anions, and up to as many empty ones that are spread over fewer than ten atoms. The optical permittivity is from r²SCAN in VASP.", "check_against_measurements": {"summary": "Barriers for holes were compared with 18 photoemission values from three groups, mostly of simple oxides on GaN. A change of insulator within one group's values was 0.63 eV off, against 1.03 eV for predicting no change, but among the metal oxides alone it was hardly better than predicting no change. Barriers for electrons failed the same check (1.6 eV off, no better than no change), and oxynitrides, the interface's own dipole and the other properties are unchecked.", "properties": {"barrier for holes": {"bar": "missed, with an error in a change of 0.63 eV, where 0.5 was allowed and predicting no change gives 1.03", "least_change_taken_as_resolved": "0.65 eV"}}, "failed": {"barrier for electrons": "an error in a change of 1.63 eV, against a bar of 0.50 and 1.60 for predicting no change"}}, "known_limit": "Against 12 measured cases on GaN and SiC, ten of this method's conduction edges were within about 0.8 eV, as often high as low. MgO's was about 3 eV too low, and that of an oxide of Al and Ti 1.5 eV too high. So a change in the barrier for electrons between insulators was no better than predicting none.", "caveats": ["By our own rule, a cell is partly crystallised if its cations' strongest Bragg peak is over half a perfect crystal's. Glassy ones have 0.15 to 0.4 of it, and some lie between.", "The hybrid's gaps of these glasses can miss those of real films by about 2 eV either way. Silica's is 9.9 eV against a measured 8.9 (Afanas'ev and Stesmans, 2000), and MgO's barriers on GaN are 2.3 eV for holes and 0.1 for electrons, against a measured 1.2 and 2.8 (Supardan and colleagues, 2019)."], "quench_ps": 14.1, "partly_crystallised": false, "density_g_cm3": 5.764, "optical_permittivity_zz": 3.436, "gap_ev": {"r2scan": 4.13, "hse06": 5.11, "dielectric_dependent_pbe0": 6.269, "dielectric_dependent_pbe0_with_vibrations": 6.358}, "cations": {"Ge": {"anions_around": 4.083, "median_bond_angstrom": 1.752}, "Ta": {"anions_around": 5.722, "median_bond_angstrom": 1.965}}, "largest_force_left_ev_angstrom": 0.021, "structure_from_learned_potential": {"lattice_angstrom": [[11.463, 0.0, 0.0], [0.0, 11.463, 0.0], [0.0, 0.0, 11.463]], "sites_fractional": [["Ge", 0.7967, 0.9669, 0.3129], ["Ge", 0.3508, 0.2075, 0.3388], ["Ge", 0.9089, 0.429, 0.9262], ["Ta", 0.9653, 0.7135, 0.0306], ["Ta", 0.3193, 0.7322, 0.7019], ["O", 0.5685, 0.3363, 0.8361], ["O", 0.8082, 0.2129, 0.7747], ["Ta", 0.0439, 0.0316, 0.1574], ["O", 0.3876, 0.2402, 0.481], ["O", 0.2006, 0.8726, 0.6896], ["O", 0.5915, 0.9212, 0.6133], ["O", 0.9427, 0.0012, 0.2855], ["O", 0.2198, 0.1082, 0.5995], ["Ge", 0.1791, 0.9824, 0.8047], ["O", 0.7143, 0.0564, 0.2195], ["O", 0.3024, 0.0671, 0.8319], ["O", 0.3836, 0.9636, 0.4914], ["O", 0.3546, 0.5295, 0.4835], ["O", 0.1341, 0.2992, 0.7018], ["O", 0.8015, 0.4936, 0.4022], ["O", 0.5554, 0.1349, 0.0505], ["O", 0.9931, 0.3925, 0.3495], ["Ge", 0.8056, 0.8437, 0.8945], ["O", 0.4294, 0.7358, 0.5511], ["Ta", 0.2655, 0.2684, 0.598], ["O", 0.346, 0.7154, 0.0637], ["Ta", 0.6027, 0.1801, 0.1954], ["Ta", 0.5045, 0.5627, 0.5372], ["O", 0.0157, 0.7372, 0.4226], ["O", 0.6763, 0.8092, 0.82], ["O", 0.4778, 0.136, 0.2847], ["O", 0.1013, 0.184, 0.1699], ["O", 0.9566, 0.064, 0.0249], ["O", 0.9498, 0.8384, 0.6411], ["O", 0.1332, 0.6746, 0.019], ["Ta", 0.6719, 0.4504, 0.2943], ["Ta", 0.9579, 0.4659, 0.2105], ["O", 0.4522, 0.5404, 0.9264], ["O", 0.0371, 0.5209, 0.5477], ["O", 0.333, 0.1883, 0.0438], ["Ta", 0.2976, 0.5851, 0.9789], ["O", 0.3023, 0.312, 0.2447], ["O", 0.5631, 0.4556, 0.4201], ["O", 0.4099, 0.5835, 0.6942], ["Ta", 0.9152, 0.4259, 0.5006], ["Ta", 0.2122, 0.2937, 0.101], ["Ta", 0.7085, 0.3429, 0.7378], ["O", 0.982, 0.6386, 0.2109], ["Ta", 0.0744, 0.8046, 0.5625], ["O", 0.3733, 0.9353, 0.0292], ["O", 0.2672, 0.4558, 0.0716], ["Ge", 0.497, 0.8662, 0.5059], ["O", 0.6327, 0.6656, 0.4897], ["O", 0.202, 0.7761, 0.2373], ["O", 0.8118, 0.7972, 0.0422], ["O", 0.5408, 0.0263, 0.8471], ["O", 0.1963, 0.375, 0.4958], ["Ta", 0.2209, 0.8333, 0.0741], ["Ta", 0.9172, 0.1269, 0.8742], ["O", 0.2576, 0.6746, 0.8349], ["O", 0.1257, 0.9309, 0.469], ["O", 0.6997, 0.2602, 0.3518], ["O", 0.91, 0.5458, 0.0298], ["O", 0.7826, 0.8149, 0.3149], ["O", 0.9364, 0.7575, 0.8722], ["Ge", 0.1467, 0.3717, 0.8316], ["O", 0.376, 0.3169, 0.7053], ["Ta", 0.7531, 0.1877, 0.4853], ["O", 0.9205, 0.2784, 0.9557], ["O", 0.7758, 0.4395, 0.8554], ["O", 0.1992, 0.9824, 0.15], ["O", 0.167, 0.8913, 0.9246], ["O", 0.0628, 0.3952, 0.1188], ["O", 0.6578, 0.2322, 0.6051], ["O", 0.5556, 0.8472, 0.3656], ["O", 0.0328, 0.8511, 0.1048], ["O", 0.5744, 0.4644, 0.662], ["O", 0.2756, 0.455, 0.8409], ["Ta", 0.4156, 0.0685, 0.9591], ["Ge", 0.0974, 0.6932, 0.3023], ["Ge", 0.1929, 0.5301, 0.4906], ["O", 0.8993, 0.2523, 0.5079], ["O", 0.1655, 0.5638, 0.3442], ["O", 0.0508, 0.0708, 0.7949], ["O", 0.2389, 0.104, 0.3523], ["O", 0.0306, 0.47, 0.8431], ["O", 0.156, 0.2719, 0.9428], ["O", 0.7632, 0.0274, 0.4516], ["Ge", 0.5679, 0.9031, 0.7651], ["Ge", 0.2451, 0.0201, 0.4777], ["O", 0.8192, 0.9934, 0.8622], ["Ge", 0.6592, 0.7322, 0.3532], ["O", 0.8094, 0.4238, 0.6291], ["Ta", 0.4499, 0.4427, 0.7909], ["O", 0.1966, 0.6706, 0.5842], ["O", 0.5883, 0.3469, 0.1886], ["O", 0.434, 0.8262, 0.7699], ["O", 0.6495, 0.6122, 0.2563], ["O", 0.8059, 0.4125, 0.1883]]}, "structure_after_r2scan": {"lattice_angstrom": [[10.973, 0.15, 0.061], [0.15, 11.06, -0.035], [0.061, -0.035, 12.426]], "sites_fractional": [["Ge", 0.7904, 0.9592, 0.3218], ["Ge", 0.3046, 0.1912, 0.3317], ["Ge", 0.9039, 0.4431, 0.9262], ["Ta", 0.9726, 0.7233, 0.0218], ["Ta", 0.3115, 0.7294, 0.7099], ["O", 0.6024, 0.3224, 0.81], ["O", 0.8625, 0.2381, 0.7715], ["Ta", 0.0445, 0.0272, 0.1561], ["O", 0.348, 0.2571, 0.4513], ["O", 0.2255, 0.8827, 0.7175], ["O", 0.5769, 0.9246, 0.6252], ["O", 0.9304, 0.0014, 0.2682], ["O", 0.2155, 0.1404, 0.5966], ["Ge", 0.1971, 0.9865, 0.8229], ["O", 0.6797, 0.0213, 0.237], ["O", 0.3205, 0.0776, 0.8474], ["O", 0.3662, 0.9675, 0.4975], ["O", 0.3297, 0.4879, 0.5326], ["O", 0.1437, 0.3342, 0.7004], ["O", 0.7769, 0.3973, 0.4246], ["O", 0.563, 0.1316, 0.0645], ["O", 0.9763, 0.4575, 0.3316], ["Ge", 0.8168, 0.8647, 0.8919], ["O", 0.4193, 0.7263, 0.5634], ["Ta", 0.265, 0.3028, 0.5849], ["O", 0.3696, 0.7063, 0.0351], ["Ta", 0.5752, 0.1597, 0.2123], ["Ta", 0.5077, 0.5514, 0.5536], ["O", 0.031, 0.7868, 0.372], ["O", 0.7031, 0.8129, 0.8074], ["O", 0.4326, 0.1107, 0.2754], ["O", 0.0935, 0.1856, 0.1662], ["O", 0.9689, 0.0657, 0.0263], ["O", 0.8856, 0.8074, 0.58], ["O", 0.1438, 0.6731, 0.0082], ["Ta", 0.6476, 0.4212, 0.3099], ["Ta", 0.936, 0.4815, 0.1888], ["O", 0.4697, 0.53, 0.9084], ["O", 0.0122, 0.5898, 0.5076], ["O", 0.3331, 0.1962, 0.0347], ["Ta", 0.3075, 0.5758, 0.9627], ["O", 0.2721, 0.3019, 0.2377], ["O", 0.5354, 0.4516, 0.4308], ["O", 0.4169, 0.5704, 0.6995], ["Ta", 0.9427, 0.4249, 0.4861], ["Ta", 0.2074, 0.2935, 0.0952], ["Ta", 0.7509, 0.3547, 0.7227], ["O", 0.9961, 0.6472, 0.1943], ["Ta", 0.0284, 0.7758, 0.5261], ["O", 0.393, 0.934, 0.0302], ["O", 0.2675, 0.4524, 0.0611], ["Ge", 0.4833, 0.8664, 0.5244], ["O", 0.6393, 0.6516, 0.5077], ["O", 0.23, 0.7512, 0.207], ["O", 0.8155, 0.8168, 0.0281], ["O", 0.5565, 0.0158, 0.855], ["O", 0.1282, 0.3966, 0.504], ["Ta", 0.2414, 0.8324, 0.0686], ["Ta", 0.94, 0.1464, 0.8925], ["O", 0.2505, 0.6501, 0.8273], ["O", 0.1044, 0.9291, 0.5337], ["O", 0.6722, 0.2314, 0.341], ["O", 0.8924, 0.5581, 0.03], ["O", 0.7835, 0.8021, 0.336], ["O", 0.9557, 0.774, 0.8751], ["Ge", 0.1535, 0.3553, 0.8367], ["O", 0.3945, 0.3168, 0.6788], ["Ta", 0.7761, 0.2089, 0.4679], ["O", 0.8823, 0.2959, 0.9714], ["O", 0.7942, 0.4725, 0.829], ["O", 0.212, 0.9799, 0.1534], ["O", 0.1815, 0.8951, 0.935], ["O", 0.0501, 0.3959, 0.1157], ["O", 0.7052, 0.2374, 0.5984], ["O", 0.5498, 0.842, 0.397], ["O", 0.0438, 0.8517, 0.1019], ["O", 0.6016, 0.4634, 0.6563], ["O", 0.3008, 0.41, 0.8562], ["Ta", 0.4379, 0.0692, 0.9641], ["Ge", 0.1157, 0.6944, 0.2841], ["Ge", 0.185, 0.5523, 0.4969], ["O", 0.9421, 0.2473, 0.4819], ["O", 0.2032, 0.5928, 0.3618], ["O", 0.0631, 0.0712, 0.8038], ["O", 0.194, 0.0868, 0.3703], ["O", 0.0478, 0.4736, 0.8706], ["O", 0.1193, 0.2497, 0.9375], ["O", 0.7813, 0.0398, 0.4443], ["Ge", 0.5732, 0.8945, 0.7653], ["Ge", 0.2175, 0.0255, 0.5005], ["O", 0.8263, 0.0205, 0.8698], ["Ge", 0.6575, 0.7217, 0.3807], ["O", 0.8581, 0.4343, 0.6184], ["Ta", 0.4676, 0.4279, 0.7834], ["O", 0.1845, 0.6833, 0.5939], ["O", 0.5482, 0.3364, 0.2117], ["O", 0.4471, 0.8015, 0.7765], ["O", 0.6492, 0.598, 0.2932], ["O", 0.7804, 0.4163, 0.2022]]}, "run_times": ["r²SCAN and HSE06 on the channel's crystal in our DFT code (4 atoms): 11 s on 16 vCPUs (Intel Xeon).", "melt, quench and vibrations of the glass with PET-MAD, 6 runs (99 atoms): 1,919 to 2,270 s each on 4 vCPUs (AMD EPYC).", "r²SCAN relaxation of the glass in our DFT code, 6 runs (99 atoms): 188 to 647 s each on 16 vCPUs (AMD EPYC, Intel Xeon).", "levels of the glass in our DFT code, once with HSE06 and twice with dielectric-dependent PBE0, 6 runs (99 atoms): 262 to 554 s each on 16 vCPUs (AMD EPYC, Intel Xeon).", "melt and quench of the insulator on the channel with PET-MAD, 10 runs (286 atoms): 728 to 1,750 s each on 16 vCPUs (AMD EPYC, Intel Xeon).", "r²SCAN relaxation of the stack in our DFT code, 10 runs (376 atoms): 427 to 840 s each on 16 vCPUs (AMD EPYC, Intel Xeon)."]}